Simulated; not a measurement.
{"formula": "Ba2Ag5Au12", "space_group": "R-3m", "property": "Mössbauer parameters", "of": {"nucleus": "197Au"}, "method": {"name": "r²SCAN", "program": "dft", "known_error": "Those of linear gold(I) were 11 to 38% too small, and those of square-planar gold(III) up to 1.9 mm/s off, most of all where the measured one is near zero."}, "notes": ["Spin–orbit coupling is left out, which can move the gradients at and beside Au. In our tests it moved some heavy elements' by next to nothing, and Bi's in Bi₂Se₃ by over half.", "Where the asymmetry is near 1, the signs and Vzz's axis say little."], "structure": {"cell": {"a": 9.737, "c": 14.16}, "sites": [["Ba", "6c", 0, 0, 0.3452], ["Ag", "6c", 0, 0, 0.0969], ["Ag", "9d", 0.5, 0, 0.5], ["Au", "18f", 0.3014, 0, 0], ["Au", "18h", 0.1652, 0.8348, 0.1784]], "relaxed_in": "r²SCAN", "starting_structure": "a calculated one from the Alexandria database"}, "values": {"sites": {"Au1": {"isomer_shift_mm_per_s": null, "quadrupole_splitting_mm_per_s": -1.79, "Vzz_1e21_V_per_m2": -16.8, "asymmetry": 0.22, "Vzz_axis": "along c"}, "Au2": {"isomer_shift_mm_per_s": null, "quadrupole_splitting_mm_per_s": -2.47, "Vzz_1e21_V_per_m2": -20.3, "asymmetry": 0.96, "Vzz_axis": "at right angles to c"}}}, "ground_state": {"method": "r²SCAN", "program": "dft", "energy_above_hull_meV_per_atom": 22, "magnetic_order": "none"}, "notes_on_the_results": {"notes": ["The parameters are for atoms at rest. Velocities are for the γ ray of 77.3 keV. The splitting has the sign of eQVzz, for the ground level's tabulated quadrupole moment Q of +547 mb (Stone, IAEA, INDC(NDS)-0833, 2021). A site's number counts its element's sites in the structure's order.", "At Au1 the isomer shift comes out as +1.69 mm/s.", "At Au2 the isomer shift comes out as +1.41 mm/s.", "By Löwdin's projections in the DFT code, Au1's d orbitals hold 9.78 electrons, and dxy + dx²−y² − (dxz + dyz)/2 − dz² is +0.02, with z along the axis of Vzz; Au2's d orbitals hold 9.75 electrons, and dxy + dx²−y² − (dxz + dyz)/2 − dz² is +0.02, with z along the axis of Vzz. These counts move charge from anions to cations, so they compare only between sites with like neighbours, and to about 0.03 electron. A positive imbalance makes Vzz more positive, but uneven p orbitals, which aren't counted, often outweigh it.", "The isomer shift is against a source in Pt, from the density at the nucleus by a straight line that is fitted to the measured shifts of 12 sites. It misses those by nearly a fifth of their range, so the shift isn't given as a value."]}, "run_times": {"this_property": ["r²SCAN single point with electric field gradients (19 atoms, 9×9×9 k-mesh): 45 s on 16 vCPUs (Intel Xeon).", "r²SCAN single point with electric field gradients on a coarser k-mesh as a check (19 atoms, 256 k-points): 98 s on 4 vCPUs (Intel Xeon).", "r²SCAN single point (19 atoms, 256 k-points): 46 s on 16 vCPUs (Intel Xeon).", "Together these used 31 vCPU-minutes."]}}